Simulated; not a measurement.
{"formula": "Hf4ZnC2Bi", "space_group": "P-6m2", "property": "Bader charges", "method": {"name": "r²SCAN, with Bader's analysis of the density", "program": "our DFT code", "known_error": "In our tests on over 100 crystals, our DFT code's and VASP's mean charges of an element differed by 0.01 e in the median, and by about 0.3 e at most, in perchlorates, where our DFT code's match a calculation with all the electrons."}, "notes": ["A Bader charge is not an oxidation state: in a salt it's usually smaller, and in an alloy it also counts how the atoms share the space.", "Our own script averages the atoms' charges, and gives any maximum of the density on a bond between two like atoms of a non-metal or metalloid to those atoms.", "Electrons between the atoms, as in an electride, count as an atom's unless the density has a maximum there.", "The values leave out spin–orbit coupling."], "structure": {"cell": {"a": 3.342, "c": 14.214}, "sites": [["Hf", "2g", 0, 0, 0.3283], ["Hf", "2h", "1/3", "2/3", 0.1571], ["Zn", "1a", 0, 0, 0], ["C", "2i", "2/3", "1/3", 0.2442], ["Bi", "1d", "1/3", "2/3", 0.5]], "relaxed_in": "r²SCAN", "starting_structure": "a calculated one from the Open Quantum Materials Database"}, "values": {"mean_charges_e": {"Hf": 1.64, "Zn": -1.07, "C": -2.29, "Bi": -0.89}, "mean_basin_volumes_Å3": {"Hf": 14.1, "Zn": 23.8, "C": 14.4, "Bi": 28.5}}, "ground_state": {"method": "r²SCAN", "program": "our DFT code", "energy_above_hull_meV_per_atom": 74, "magnetic_order": "none"}, "run_times": {"this_property": ["Our DFT code, r²SCAN single point with Bader charges (8 atoms, 900 k-points): 46 s on 4 vCPUs (AMD EPYC)."]}}